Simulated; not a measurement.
{"formula": "Ba5Re3O15Cl", "space_group": "P6_3cm", "property": "point defect", "of": {"defect": "Ba vacancy", "site": ["Ba", "6c", 0.2632, 0, 0.2396]}, "method": {"name": "r²SCAN supercell at one k-point, searched from several starting structures in PBEsol, corrected for its size, and set against HSE06's band edges", "program": "VASP 6.6.1, with our DFT code for the band edges and the permittivity, and pydefect 0.10.1 for the correction"}, "notes": ["The band edges are HSE06's, by our DFT code, 4.1 eV apart. Aligned by the mean electrostatic potential, HSE06's valence-band top lies 0.75 eV below r²SCAN's, and its conduction-band bottom 0.34 eV above r²SCAN's, whose gap is 3.01 eV with the supercell's settings. These values leave out spin–orbit coupling, which narrows the ground state's gap by 0.03 eV. Unless it is said below, a deep level stays put while those edges move, so its depth changes by that edge's shift.", "Only the nearest neighbours are listed, so longer bonds may be left out.", "The remaining notes are on the crystal's structure and ground state.", "The gap in r²SCAN is typically 20 to 30% too narrow, by our tests."], "caution": "Some of these results are doubtful; see the notes after them.", "values": {"stable_charges": null, "transition_levels": null, "formation_energy_with_fermi_level_at_valence_band_top_eV": null, "formation_energy_with_fermi_level_in_mid_gap_eV": null}, "structure": {"cell": {"a": 10.963, "c": 7.811}, "sites": [["Ba", "4b", "1/3", "2/3", 0], ["Ba", "6c", 0.2632, 0, 0.2396], ["Re", "6c", 0.3916, 0, 0.7946], ["O", "6c", 0.2965, 0, 0.6165], ["O", "12d", 0.1304, 0.5527, 0.2551], ["O", "12d", 0.1316, 0.3897, 0.9353], ["Cl", "2a", 0, 0, 0.4565]], "relaxed_in": "r²SCAN", "starting_structure": "a calculated one from the Materials Project"}, "ground_state": {"method": "r²SCAN", "program": "our DFT code", "energy_above_hull_meV_per_atom": 0, "magnetic_order": "none"}, "notes_on_the_results": {"notes": ["Charges from +2 to −2 were calculated, in a supercell of 96 atoms whose images lie 11.0 Å apart. There, at one mean-value k-point, away from Γ, VASP relaxed 51 defect structures with PBEsol, and then, with r²SCAN, the best at each charge that the defect held. A relaxation stops, often at its first step in the second functional, once it is predicted to gain under 4 meV more in the first or 8 meV in the second, and that gain is counted. One that runs out of steps may have up to 50 meV left. The size correction (after Kumagai and Oba) uses a static permittivity of 10.9 to 12.0 by axis. Of two sites it is on the one that is lowest at a charge of −2, by 0.16 eV in PBEsol. Its other charges were started only there, and on another site its levels may differ.", "The defect's levels aren't settled, since at a charge of +2 and 0 a run didn't finish or didn't settle.", "The study goes on without counting those runs of the defect, so none of the numbers below is settled. As the Fermi level rises through the gap, the defect's charge goes from +2 to −1, then −2. (+2/−1) isn't settled: it comes out 1.35 eV above the valence-band top and 2.75 eV below the conduction-band bottom, but would move towards the trapped hole's level by as much as that one is too deep, divided by its change of charge. The crossing (+2/−2) doesn't depend on that, and lies 1.51 eV above the valence-band top. (−1/−2) lies 1.98 eV above the valence-band top and 2.12 eV below the conduction-band bottom: its hole traps itself on a pair of O that were 2.50 Å apart. That comes from the closed shell's own orbital, counted from the band edge, which avoids the self-interaction that spreads such a carrier. This level moves with that edge, so HSE06's shift is no part of its depth.", "At a charge of −2, its 9 nearest O (at first 2.76 to 3.23 Å away) move by 0.1 to 0.3 Å outwards, and its nearest Cl (at first 3.35 Å away) moves about 0.25 Å outwards. At a charge of +2, one O atom nearby moves 2.8 Å, into the empty site, and then has 2 O at 1.46 Å. At a charge of −1 the defect has the trapped hole. It is shared by two O, which close from 2.50 to 2.17 Å and hold 45% of its orbital each. Farther out, one O at 2.83 Å moves most, by 0.47 Å.", "Formation energy, not settled: 2.95 eV with the Fermi level in mid-gap (1.03 eV at the valence-band top and −1.15 eV at the conduction-band bottom), under the conditions of growth that favour the defect most, with a chemical potential, counted from the element at 0 K, of −5.96 eV for Ba, in equilibrium with O₂ gas at 1000 K and 1 bar, solid BaRe₂O₈ (structure by analogy) and solid BaReO₄Cl (structure by analogy). Under the conditions that favour it least, it costs 2.86 eV more. Where the energy is below zero, the defect would form until it had moved the Fermi level.", "At a charge of −1 the defect can capture an electron from the conduction-band bottom, which frees 2.12 eV. Its luminescence isn't settled, since its levels aren't, so these numbers are only for information. The atoms then move, by 6.2 amu^½ Å in mass-weighted distance, and give 1.39 eV to phonons, so the emission peaks at 0.73 eV. Of that relaxation, 0.24 eV is the correction for the cell's size, mostly for the ions' polarisation beyond it. The motion and its forces are only those within the cell. By the forces that set off that motion, the phonons' mean energy is 55 meV, and so the Huang–Rhys factor is 25. That makes the band 0.65 eV wide at half its height in the cold, and 0.73 eV at 300 K. The two states' parabolas cross 0.10 eV up, which is the classical barrier to capture without light. Any error in HSE06's gap passes into these energies.", "At a charge of +2 and 0 at least one starting structure didn't settle, or rearranged the whole cell, and is left out. At a charge of 0 or above, the vacancy's holes can bond the anions around it in many ways. So further starting structures brought those anions together, or moved one towards the empty site. The most promising new structures, if any, were also relaxed in r²SCAN, and count where it finds them clearly lower. A still lower one isn't ruled out."], "on_the_method": {"known_error": "This sort of defect wasn't checked systematically, but donors' levels deeper than 0.1 eV were 0.4 eV from measured ones on average, and anion vacancies' 0.6 eV; formation energies were 0.5 eV off for Schottky and Frenkel pairs, nearly all in halides, and a like calculation of neutral oxygen vacancies was 0.8 eV off."}}, "run_times": {"this_property": ["Our DFT code, r²SCAN single point (48 atoms, 3×3×3 k-mesh): 29 s on 4 vCPUs (AMD EPYC 9R45).", "Our DFT code, HSE06 single point with band energies (48 atoms, 12 k-points, bands at 1 k-point): 3.5 min on 32 vCPUs (Intel Xeon).", "Our DFT code, r²SCAN single point with band energies (48 atoms, 36 k-points, bands at 4 k-points): 27 s on 16 vCPUs (Intel Xeon).", "Our DFT code, r²SCAN DFPT Γ-point phonons, permittivity and Born charges with their ground state (48 atoms, 3×3×3 k-mesh, further k-points of its own for the field's response): 11 s on one H100 GPU.", "pydefect, finite-size charge corrections, 30 runs: 2 to 4 s each on 4 vCPUs, summing to 77 s.", "Its runs, timed or not, include those on the perfect crystal, and any on an element, but not those behind its hull of competing phases."]}}